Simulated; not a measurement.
{"formula": "Ti4Nb4Mo", "space_group": "I4/mmm", "property": "Bader charges", "method": {"name": "r²SCAN, with Bader's analysis of the density", "program": "our DFT code", "known_error": "In our tests on over 100 crystals, our DFT code's and VASP's mean charges of an element differed by 0.01 e in the median, and by about 0.3 e at most, in perchlorates, where our DFT code's match a calculation with all the electrons."}, "notes": ["A Bader charge is not an oxidation state: in a salt it's usually smaller, and in an alloy it also counts how the atoms share the space.", "Our own script averages the atoms' charges, and gives any maximum of the density on a bond between two like atoms of a non-metal or metalloid to those atoms.", "Electrons between the atoms, as in an electride, count as an atom's unless the density has a maximum there."], "values": {"mean_charges_e": {"Ti": 0.84, "Nb": -0.44, "Mo": -1.6}, "mean_basin_volumes_Å3": {"Ti": 12.7, "Nb": 20.4, "Mo": 23.1}}, "structure": {"cell": {"a": 9.758, "c": 3.268}, "sites": [["Ti", "8h", 0.344, 0.344, 0], ["Nb", "8i", 0.3358, 0, 0], ["Mo", "2a", 0, 0, 0]], "relaxed_in": "r²SCAN", "starting_structure": "a calculated one from the Alexandria database"}, "ground_state": {"method": "r²SCAN", "program": "our DFT code", "energy_above_hull_meV_per_atom": 54, "magnetic_order": "none"}, "run_times": {"this_property": ["Our DFT code, r²SCAN single point with Bader charges (9 atoms, 648 k-points): 33 s on 4 vCPUs (AMD EPYC)."]}}